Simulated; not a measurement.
{"series": "cyclo[CCH2CH2CHCHCHCH2CH]* → cyclo[CCCH2CH2CHCHCHCH2]* + H*, on the clean faces of conductors", "what_changes": "the face", "about": "These values are gathered from the members' own records, and the series may have further members that aren't given here. A pair of members is compared in the methods that have both. The methods disagree on it if two put it in opposite orders, each by more than any stated margin, and it's otherwise too close to tell if one is within that margin. Signs are counted likewise. A percentage is null where the mean size is within the margin. Agreement between methods doesn't show that they're right.", "quantities": [{"quantity": "the reaction's energy, in eV", "methods_and_checks": ["Plane-wave PAW DFT. rev-vdW-DF2 made the structures and vibrations, from starts that learned potentials proposed, and r²SCAN+rVV10, optB88-vdW and RPBE are single points on those structures. optB88-vdW is close kin to rev-vdW-DF2, so their agreement shows little, and RPBE has no dispersion, so it binds large fragments too weakly. A star marks what is adsorbed. Each fragment is alone in its cell on a clean face, where a film that grows is crowded and rough. Energies are electronic, with no zero-point energy unless they say so. Against 9 binding energies of H, O and small molecules on Ru, Rh and Ir, derived from measurements, the mean absolute error was 0.33 eV (29% of the mean size) in rev-vdW-DF2, 0.49 (43%) in r²SCAN+rVV10, 0.33 (29%) in optB88-vdW and 0.29 (25%) in RPBE. In rev-vdW-DF2, all of them were too strong. RPBE's error is mostly that of NH₃ and two alkanes, which it binds too weakly or not at all. In rev-vdW-DF2, 7 differences between them of over 0.2 eV (0.61 on average) were 25% off, and 100% had the right sign. So rev-vdW-DF2 missed our pass mark (0.2 eV and 25%, with differences under 50% off and 85% right in sign). Trends between faces are barely tested. No measured case had a halogen, a precursor or a large ligand, or was on Mo or a compound."], "members": [{"member": "IrAl(110)", "rev-vdW-DF2": -0.64, "r²SCAN+rVV10": -0.65, "optB88-vdW": -0.65, "RPBE": -0.62}, {"member": "Rh(211)", "rev-vdW-DF2": -0.58, "r²SCAN+rVV10": -0.76, "optB88-vdW": -0.51, "RPBE": -0.33}], "agreement": {"margin": 0.05, "all methods but RPBE": {"on_each_member's_sign": {"agree": 2, "disagree": 0}, "on_each_pair's_order": {"agree": 0, "disagree": 1}}, "all methods": {"on_each_member's_sign": {"agree": 2, "disagree": 0}, "on_each_pair's_order": {"agree": 0, "disagree": 1}}, "r²SCAN+rVV10 against rev-vdW-DF2": {"on_each_member's_sign": {"agree": 2, "disagree": 0}, "on_each_pair's_order": {"agree": 0, "disagree": 1}, "mean_difference": -0.095, "mean_absolute_difference_as_percent_of_the_mean_size": 15.6, "mean_absolute_difference_in_changes_between_members_as_percent_of_their_mean_size": 283.3}, "optB88-vdW against rev-vdW-DF2": {"on_each_member's_sign": {"agree": 2, "disagree": 0}, "on_each_pair's_order": {"agree": 1, "disagree": 0}, "mean_difference": 0.03, "mean_absolute_difference_as_percent_of_the_mean_size": 6.6, "mean_absolute_difference_in_changes_between_members_as_percent_of_their_mean_size": 133.3}, "RPBE against rev-vdW-DF2": {"on_each_member's_sign": {"agree": 2, "disagree": 0}, "on_each_pair's_order": {"agree": 1, "disagree": 0}, "mean_difference": 0.135, "mean_absolute_difference_as_percent_of_the_mean_size": 22.1, "mean_absolute_difference_in_changes_between_members_as_percent_of_their_mean_size": 383.3}}}, {"quantity": "the barrier, as the rise from the reactants to the highest of them, the top and the products, in eV", "methods_and_checks": ["Plane-wave PAW DFT. rev-vdW-DF2 made the structures and vibrations, from starts that learned potentials proposed, and r²SCAN+rVV10, optB88-vdW and RPBE are single points on those structures. optB88-vdW is close kin to rev-vdW-DF2, so their agreement shows little, and RPBE has no dispersion, so it binds large fragments too weakly. A star marks what is adsorbed. Each fragment is alone in its cell on a clean face, where a film that grows is crowded and rough. Energies are electronic, with no zero-point energy unless they say so. Against 15 barriers of small molecules on Ru, Rh, Ir and NiAl, derived from measurements (three are those of functionals that match molecular beams, one of them RPBE), the mean absolute error was 0.41 eV (46% of the mean size) in rev-vdW-DF2, 0.50 (55%) in r²SCAN+rVV10, 0.35 (39%) in optB88-vdW and 0.16 (18%) in RPBE. On average rev-vdW-DF2 put the 7 from the gas 0.56 eV (77%) too low, the 5 splittings on the surface 0.29 eV (31%) too low and the 3 recombinations 0.28 eV (22%) too high. In rev-vdW-DF2, 29 differences between them of over 0.2 eV (0.87 on average) were 58% off, and 86% had the right sign. So rev-vdW-DF2 missed our pass mark (0.2 eV and 25%, with differences under 50% off and 85% right in sign). RPBE met it. Trends between faces are barely tested. No measured case had a halogen, a precursor or a large ligand, or was on Mo or a silicide."], "members": [{"member": "IrAl(110)", "rev-vdW-DF2": 0.03, "r²SCAN+rVV10": 0.01, "optB88-vdW": 0.05, "RPBE": 0.04}, {"member": "Rh(211)", "rev-vdW-DF2": 0.37, "r²SCAN+rVV10": 0.28, "optB88-vdW": 0.46, "RPBE": 0.65}], "agreement": {"margin": 0.05, "all methods but RPBE": {"on_each_member's_sign": {"agree": 1, "disagree": 0, "too_close_to_tell": 1}, "on_each_pair's_order": {"agree": 1, "disagree": 0}}, "all methods": {"on_each_member's_sign": {"agree": 1, "disagree": 0, "too_close_to_tell": 1}, "on_each_pair's_order": {"agree": 1, "disagree": 0}}, "r²SCAN+rVV10 against rev-vdW-DF2": {"on_each_member's_sign": {"agree": 1, "disagree": 0, "too_close_to_tell": 1}, "on_each_pair's_order": {"agree": 1, "disagree": 0}, "mean_difference": -0.055, "mean_absolute_difference_as_percent_of_the_mean_size": 27.5, "mean_absolute_difference_in_changes_between_members_as_percent_of_their_mean_size": 20.6}, "optB88-vdW against rev-vdW-DF2": {"on_each_member's_sign": {"agree": 1, "disagree": 0, "too_close_to_tell": 1}, "on_each_pair's_order": {"agree": 1, "disagree": 0}, "mean_difference": 0.055, "mean_absolute_difference_as_percent_of_the_mean_size": 27.5, "mean_absolute_difference_in_changes_between_members_as_percent_of_their_mean_size": 20.6}, "RPBE against rev-vdW-DF2": {"on_each_member's_sign": {"agree": 1, "disagree": 0, "too_close_to_tell": 1}, "on_each_pair's_order": {"agree": 1, "disagree": 0}, "mean_difference": 0.145, "mean_absolute_difference_as_percent_of_the_mean_size": 72.5, "mean_absolute_difference_in_changes_between_members_as_percent_of_their_mean_size": 79.4}}}]}